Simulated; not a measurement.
{"formula": "Y6NiRu5", "space_group": "Cmmm", "property": "orbital make-up of the electronic states", "method": {"name": "r²SCAN, with Löwdin's projections of the states", "program": "our DFT code", "known_error": "In our tests on 61 crystals, our DFT code and VASP agreed within 0.05 eV on a centre and 1 point on a share nine times in ten, but another choice of orbitals often changes a share by 10 to 60% of itself, and typically moves a centre by 0.1 eV, or by 0.3 for an early metal's d and 0.7 for a metal's p."}, "notes": ["Our DFT code projects the states on free atoms' orbitals, made orthogonal by Löwdin's method, and our own script averages over energy, so counts and shares are approximate.", "A shell's centre is the mean energy of the middle 80% of its filled states, over all its element's atoms, and its marks are the means around their 10% and 90% points. Its count includes its share of the bonds, so a formally empty shell has one too.", "Energies are from the Fermi level, and states are counted down to −12 eV, or −17 for Y 4d. A shell may have gaps between its marks, so its centre is a mean and needn't be a level. Weight in a distant band can pull a mark far out, and the centre too.", "Densities of states are of both spins, and are converged to about 5%, except beside narrow peaks and in dips. Those at the Fermi level are averaged over about 0.1 eV, so beside a steep edge they take in its tail.", "The rest of the states lies in shells that aren't named, such as most elements' outer s, or in no orbital, as between the atoms. Most metals' empty p shells aren't projected on, so their neighbours' counts and shares take in part of that weight.", "The d shell of Y is wide enough to take in part of the neighbours' states, so its weight in the filled states and at the Fermi level can be too high."], "caution": "The crystal's structure or ground state is in some doubt; see the notes after the results.", "structure": {"cell": {"a": 4.795, "b": 14.355, "c": 6.791}, "sites": [["Y", "4k", 0, 0, 0.2517], ["Y", "8n", 0, 0.3326, 0.2511], ["Ni", "2b", 0.5, 0, 0], ["Ru", "2c", 0.5, 0, 0.5], ["Ru", "4i", 0, 0.1655, 0], ["Ru", "4j", 0, 0.1661, 0.5]], "relaxed_in": "r²SCAN", "starting_structure": "a calculated one from the Alexandria database"}, "values": {"filled_shells": {"Y 4d": {"electrons_per_atom": 2.1, "centre_eV": -1.84, "lower_mark_eV": -3.0, "upper_mark_eV": -0.5}, "Ni 3d": {"electrons_per_atom": 8.9, "centre_eV": -1.68, "lower_mark_eV": -2.4, "upper_mark_eV": -0.9}, "Ru 4d": {"electrons_per_atom": 7.5, "centre_eV": -1.46, "lower_mark_eV": -2.6, "upper_mark_eV": -0.5}}, "states_at_the_fermi_level_per_eV_per_atom": 0.55, "mean_states_per_eV_per_atom_in_ranges_from_the_fermi_level": {"−1.5 to 0 eV": 1.67, "−0.3 to 0 eV": 0.65, "0 to 0.3 eV": 0.49, "0 to 1.5 eV": 0.42}, "shares_at_the_fermi_level_percent": {"Ru 4d": 38, "Y 4d": 33, "Ni 3d": 7, "the rest": 22}, "states_at_the_fermi_level_per_eV_per_atom_of_its_element": {"Y 4d": 0.36, "Ni 3d": 0.44, "Ru 4d": 0.5}}, "ground_state": {"method": "r²SCAN", "program": "our DFT code", "energy_above_hull_meV_per_atom": 24, "magnetic_order": "antiferromagnetic", "kind_of_order_is_decided_in_this_method": false}, "notes_on_the_results": {"notes": ["Within 1.5 eV of the Fermi level the density of states, per eV and atom and averaged over about 0.1 eV, is highest (2.44) at −1.00 eV. It stays above half of that from −2.78 to −0.38 eV, which reaches beyond those 1.5 eV. Within 1.5 eV of the Fermi level it is lowest (0.29) at +0.75 eV.", "The remaining notes are on the crystal's structure and ground state.", "The magnetic order is undecided, since the lowest states are too close to rank with confidence. DFT often gives a metal weak moments that the real one lacks, so this one's may not be real."]}, "run_times": {"this_property": ["Our DFT code, r²SCAN single point with density of states (24 atoms, 120 k-points, 720-point k-mesh for the density of states, spin-polarised): 3.6 min on 16 vCPUs (AMD EPYC)."]}}